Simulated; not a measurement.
{"formula": "Li4BeI6", "space_group": "Cc", "property": "electric field gradients and quadrupole couplings", "method": {"name": "r²SCAN+rVV10", "program": "dft", "known_error": "In our tests on 74 crystals, 83 quadrupole couplings of various elements lay typically 10% from the measured ones, and within 25% four times in five, though small ones can be far off."}, "notes": ["The gradients are for atoms at rest. Vzz is the tensor's principal value of largest size. A coupling is the size of eQVzz/h, for the isotope's tabulated quadrupole moment Q (Stone, IAEA, INDC(NDS)-0833, 2021). A site's number counts its element's sites in the structure's order.", "Spin–orbit coupling is left out, which can move the gradients at and beside I. In our tests it moved some heavy elements' by next to nothing, and Bi's in Bi₂Se₃ by over half.", "The remaining notes are on the crystal's structure and ground state.", "The gap of a halide in r²SCAN+rVV10 is typically 25 to 35% too narrow, by our tests.", "With spin–orbit coupling a gap in r²SCAN+rVV10 is usually too narrow, so it needn't be nearer the real one than the gap without."], "caution": "Some of these results are doubtful; see the notes after them.", "structure": {"cell": {"a": 13.718, "b": 7.885, "c": 13.704, "beta": 109.89}, "sites": [["Li", "4a", 0, 0.0682, 0], ["Li", "4a", 0.1398, 0.2825, 0.3443], ["Li", "4a", 0.3302, 0.3955, 0.6968], ["Li", "4a", 0.3482, 0.107, 0.0083], ["Be", "4a", 0.0769, 0.2356, 0.7599], ["I", "4a", 0.1397, 0.0144, 0.2029], ["I", "4a", 0.1297, 0.4813, 0.687], ["I", "4a", 0.1468, 0.2548, 0.9452], ["I", "4a", 0.3282, 0.2471, 0.5102], ["I", "4a", 0.3916, 0.2615, 0.2043], ["I", "4a", 0.4543, 0.2642, 0.8879]], "relaxed_in": "r²SCAN+rVV10", "starting_structure": "a calculated one from the Alexandria database"}, "values": {"sites": {"Li1": {"Vzz_1e21_V_per_m2": 0.036, "asymmetry": 0.16, "isotope": "7Li", "quadrupole_coupling_size_MHz": 0.035, "highest_NQR_line_MHz": 0.017}, "Li2": {"Vzz_1e21_V_per_m2": 0.04, "asymmetry": 0.32, "isotope": "7Li", "quadrupole_coupling_size_MHz": 0.039, "highest_NQR_line_MHz": 0.02}, "Li3": {"Vzz_1e21_V_per_m2": 0.034, "asymmetry": 0.84, "isotope": "7Li", "quadrupole_coupling_size_MHz": 0.033, "highest_NQR_line_MHz": 0.018}, "Li4": {"Vzz_1e21_V_per_m2": 0.036, "asymmetry": 0.56, "isotope": "7Li", "quadrupole_coupling_size_MHz": 0.035, "highest_NQR_line_MHz": 0.019}, "Be": {"Vzz_1e21_V_per_m2": 0.022, "asymmetry": 0.49, "isotope": "9Be", "quadrupole_coupling_size_MHz": 0.028, "highest_NQR_line_MHz": 0.015}, "I1": {"Vzz_1e21_V_per_m2": 23.3, "asymmetry": 0.53, "Vzz_axis": "towards a neighbouring Be", "isotope": "127I", "quadrupole_coupling_size_MHz": 387, "highest_NQR_line_MHz": 111}, "I2": {"Vzz_1e21_V_per_m2": 22.1, "asymmetry": 0.43, "Vzz_axis": "towards a neighbouring Be", "isotope": "127I", "quadrupole_coupling_size_MHz": 367, "highest_NQR_line_MHz": 107}, "I3": {"Vzz_1e21_V_per_m2": 22.6, "asymmetry": 0.49, "Vzz_axis": "towards a neighbouring Be", "isotope": "127I", "quadrupole_coupling_size_MHz": 375, "highest_NQR_line_MHz": 108}, "I4": {"Vzz_1e21_V_per_m2": 5.54, "asymmetry": 0.25, "Vzz_axis": "at 49° to its shortest bond (to Li)", "isotope": "127I", "quadrupole_coupling_size_MHz": 92.1, "highest_NQR_line_MHz": 27.3}, "I5": {"Vzz_1e21_V_per_m2": 23.0, "asymmetry": 0.57, "Vzz_axis": "towards a neighbouring Be", "isotope": "127I", "quadrupole_coupling_size_MHz": 383, "highest_NQR_line_MHz": 109}, "I6": {"Vzz_1e21_V_per_m2": 6.26, "asymmetry": 0.31, "Vzz_axis": "at 69° to its shortest bond (to Li)", "isotope": "127I", "quadrupole_coupling_size_MHz": 104, "highest_NQR_line_MHz": 30.7}}}, "ground_state": {"method": "r²SCAN+rVV10", "program": "dft", "energy_above_hull_meV_per_atom": 11, "magnetic_order": "none"}, "notes_on_the_results": {"notes": ["By Löwdin's projections, I1's p orbital along the axis of Vzz holds 1.61 electrons, and the two across it 1.89 each on average; I3's p orbital along the axis of Vzz holds 1.61 electrons, and the two across it 1.89 each on average; I5's p orbital along the axis of Vzz holds 1.61 electrons, and the two across it 1.89 each on average. These counts move charge from anions to cations, so they compare only between sites with like neighbours, and to about 0.03 electron. In our tests such counts followed large changes of a gradient, but not always those of about 10%.", "Where the asymmetry is near 1, Vzz's sign and axis say little."]}, "run_times": {"this_property": ["r²SCAN+rVV10 single point with electric field gradients (22 atoms, 64 k-points): 27 s on 16 vCPUs (Intel Xeon).", "r²SCAN+rVV10 single point (22 atoms, 64 k-points): 56 s on 16 vCPUs (Intel Xeon).", "Together these used 22 vCPU-minutes."]}}